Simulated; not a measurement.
{"formula": "ScZrAsP", "space_group": "P4/mmm", "property": "relaxed structure and formation energy", "method": {"name": "r²SCAN", "program": "dft", "known_error": "On compounds other than oxides and halides in our tests, it missed measured formation enthalpies by 0.06 eV per atom and volumes by 1.6% on average. Its competing phases and elements may have used any of our builds. Put on one zero, their energies agreed within 0.13 meV per atom in nine of ten, but about one magnetic run in fifty ended in another state."}, "notes": ["A learned potential took the relaxation's first steps, and DFT finished it. No distortion of lower symmetry was looked for, except any that an order of spins or orbitals brings, so the crystal may be unstable against one.", "The hull is built from a list of measured and predicted phases of these elements, in the same method. Most of those were relaxed by a learned potential and then loosely by DFT, which in a few left the potential's cell as it was.", "In our tests the cohesive energies of 22 transition metals missed by 0.4 eV per atom on average, and a compound carries its elements' errors in proportion.", "The states at the Fermi level are averaged over about 0.1 eV.", "Our list of phases has no other structure of this formula, so none was compared."], "values": {"formation_energy_eV_per_atom": -1.538, "energy_above_hull_meV_per_atom": 39, "cohesive_energy_eV_per_atom": 5.53, "band_gap_eV": 0.0, "states_at_fermi_level_per_eV_per_atom": 0.34, "unenhanced_sommerfeld_coefficient_mJ_per_K2_per_mol_of_atoms": 0.8, "density_g_per_cm3": 5.18, "volume_Å3_per_atom": 19.42, "magnetic_order": "none", "dimensions_of_bonding": 3, "is_polar": false, "nearest_neighbours_Å": {"Sc–As": 2.68, "Zr–P": 2.68}, "neighbours": {"Sc": "4 As at 2.68 Å and 2 P at 2.70 Å [ScAs₄P₂ octahedron]", "Zr": "4 P at 2.68 Å, 2 As at 2.70 Å, 4 Zr at 3.79 Å and 8 Sc at 3.80 Å [ZrP₄As₂ octahedron]", "As": "4 Sc at 2.68 Å and 2 Zr at 2.70 Å", "P": "4 Zr at 2.68 Å and 2 Sc at 2.70 Å"}, "shortest_distances_of_other_pairs_Å": {"Sc–Sc": 3.79}, "lowest_mixture_of_other_formulas": [{"formula": "Zr2AsP", "space_group": "P6_3/mmc", "share_of_atoms": 0.429, "formation_energy_eV_per_atom": -1.499, "structure_is_by_analogy": true}, {"formula": "ScAs", "space_group": "Fm-3m", "share_of_atoms": 0.286, "formation_energy_eV_per_atom": -1.593, "structure_is_from": "the Materials Project"}, {"formula": "Sc3ZrP4", "space_group": "Cmmm", "share_of_atoms": 0.286, "formation_energy_eV_per_atom": -1.676, "structure_is_from": "Alexandria"}], "energy_above_that_mixture_meV_per_atom": 39}, "structure": {"cell": {"a": 3.794, "c": 5.396}, "sites": [["Sc", "1a", 0, 0, 0], ["Zr", "1d", 0.5, 0.5, 0.5], ["As", "1c", 0.5, 0.5, 0], ["P", "1b", 0, 0, 0.5]], "relaxed_in": "r²SCAN", "before_relaxation": {"source": "a calculated one from the Alexandria database", "space_group": "P4/mmm", "cell": {"a": 3.797, "c": 5.417}, "sites": [["Sc", "1a", 0, 0, 0], ["Zr", "1d", 0.5, 0.5, 0.5], ["As", "1c", 0.5, 0.5, 0], ["P", "1b", 0, 0, 0.5]]}}, "notes_on_the_results": {"notes": ["Through its 4 As and 2 P, Sc shares edges with 4 Sc and 8 Zr, and corners with 6 Sc (Sc–As/P–Sc 180°). Through its 2 As and 4 P, Zr shares edges with 8 Sc and 4 Zr, and corners with 6 Zr (Zr–P/As–Zr 180°).", "The formation energy is relative to hcp Sc (ferromagnetic in r²SCAN, unlike the real metal; the moments lower that metal by about 40 meV per Sc atom), ω-Zr (lower in r²SCAN than its usual form), black As (not its usual form) and black P (measured enthalpies usually start from red P or else from white P, which lies higher).", "No lower state came from starting with parallel or opposed spins."]}, "run_times": {"relaxation_and_ground_state": ["The learned potential PET-MAD, first guess at the structure, which DFT may not use (4 atoms): 12 s on 4 vCPUs (AMD EPYC).", "r²SCAN single point, 13 runs: from 4 s (4 atoms, 392 k-points, spin-polarised, light settings) to 13 s (8 atoms, 256 k-points, spin-polarised, light settings) on 4 vCPUs (AMD EPYC), summing to 94 s.", "r²SCAN relaxation (4 atoms, 490 k-points, 5 steps): 11 s on 4 vCPUs (AMD EPYC).", "r²SCAN relaxation (4 atoms, 2,704 k-points, 4 steps): 9 s on 16 vCPUs (AMD EPYC).", "r²SCAN single point with band energies (4 atoms, 576 k-points, bands at 258 k-points): 8 s on 4 vCPUs (AMD EPYC).", "Together these used 11 vCPU-minutes."]}}